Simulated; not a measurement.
{"formula": "Sr2MgAl", "space_group": "P4/mmm", "property": "electric field gradients and quadrupole couplings", "method": {"name": "r²SCAN", "program": "dft", "known_error": "In our tests on 74 crystals, 83 quadrupole couplings of various elements lay typically 10% from the measured ones, and within 25% four times in five, though small ones can be far off."}, "notes": ["The gradients are for atoms at rest. Vzz is the tensor's principal value of largest size. A coupling is the size of eQVzz/h, for the isotope's tabulated quadrupole moment Q (Stone, IAEA, INDC(NDS)-0833, 2021)."], "caution": "Some of these results are doubtful; see the notes after them.", "structure": {"cell": {"a": 4.023, "c": 8.325}, "sites": [["Sr", "2g", 0, 0, 0.2691], ["Mg", "1c", 0.5, 0.5, 0], ["Al", "1d", 0.5, 0.5, 0.5]], "relaxed_in": "r²SCAN", "starting_structure": "a calculated one from the Alexandria database"}, "values": {"sites": {"Sr": {"Vzz_1e21_V_per_m2": -0.26, "asymmetry": 0.0, "isotope": "87Sr", "quadrupole_coupling_size_MHz": 1.9, "highest_NQR_line_MHz": 0.317}, "Mg": {"Vzz_1e21_V_per_m2": 0.27, "asymmetry": 0.0, "isotope": "25Mg", "quadrupole_coupling_size_MHz": 1.28, "highest_NQR_line_MHz": 0.384}, "Al": {"Vzz_1e21_V_per_m2": -0.94, "asymmetry": 0.0, "Vzz_axis": "along c", "isotope": "27Al", "quadrupole_coupling_size_MHz": 3.34, "highest_NQR_line_MHz": 1.0}}}, "ground_state": {"method": "r²SCAN", "program": "dft", "energy_above_hull_meV_per_atom": 87, "magnetic_order": "none"}, "notes_on_the_results": {"notes": ["By Löwdin's projections, Al's p orbital along the axis of Vzz holds 0.89 electrons, and the two across it 0.70 each on average. These counts move charge from anions to cations, so they compare only between sites with like neighbours, and to about 0.03 electron. In our tests an imbalance of under 0.2 electron followed the gradient poorly.", "At Sr and Mg, a coarser mesh of k-points may change the gradient by up to a quarter, or by 0.04 × 10²¹ V/m² where it is small.", "The remaining notes are on the crystal's structure and ground state.", "Another structure of this formula, one built by analogy with a form of Sr₂MgTl, in space group Fm-3m, lies 5 meV per atom below the crystal."]}, "run_times": {"this_property": ["r²SCAN single point with electric field gradients (4 atoms, 7,744 k-points): 15 s on 16 vCPUs (Intel Xeon).", "r²SCAN single point with electric field gradients (4 atoms, 2,800 k-points): 22 s on 4 vCPUs (Intel Xeon).", "r²SCAN single point (4 atoms, 1,568 k-points): 17 s on 4 vCPUs (Intel Xeon).", "Together these used 6.6 vCPU-minutes."]}}